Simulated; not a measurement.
{"formula": "MnN2S2", "space_group": "P-1", "property": "band gap and magnetic moments under pressure", "method": {"name": "r²SCAN+rVV10, from cells of slightly less and more volume with the shape and atoms relaxed, at 0 K", "program": "dft", "known_error": "In our tests of r²SCAN on nine mostly stiff crystals without moments, the gap's dE/d ln V was on average 1.0 eV from the measured one and its dE/dP 7 meV per GPa, though a soft crystal's error per GPa can be many times that, and those tests say nothing of a magnet's slopes."}, "notes": ["The remaining notes are on the crystal's structure and ground state.", "The crystal's structure is within 0.1 Å of space group C2/m.", "Without a U, the gap in r²SCAN+rVV10 of a compound with moments on an open d shell can be several times too narrow.", "r²SCAN+rVV10 can choose the wrong magnetic order, or give one to a crystal that really has none."], "caution": "The crystal's structure or ground state is in some doubt; see the notes after the results.", "values": {"gap_slope_with_pressure_meV_per_GPa": null, "gap_slope_with_log_volume_eV": null, "least_direct_gap_slope_with_log_volume_eV": null, "log_moment_slope_with_log_volume": null, "hydrostatic_bulk_modulus_GPa": null}, "structure": {"cell": {"a": 3.358, "b": 5.767, "c": 9.61, "alpha": 88.12, "beta": 85.89, "gamma": 89.88}, "sites": [["Mn", "2i", 0.25, 0.246, 0.0006], ["N", "2i", 0.1961, 0.2359, 0.4501], ["N", "2i", 0.3038, 0.2654, 0.5528], ["S", "2i", 0.2226, 0.5771, 0.135], ["S", "2i", 0.2782, 0.9231, 0.8601]], "relaxed_in": "r²SCAN+rVV10", "starting_structure": "a calculated one from the Alexandria database"}, "ground_state": {"method": "r²SCAN+rVV10", "program": "dft", "energy_above_hull_meV_per_atom": 17, "band_gap_eV": 0.67, "magnetic_order": "antiferromagnetic"}, "notes_on_the_results": {"notes": ["Under pressure the cell's shape doesn't follow smoothly, so the numbers that follow may be far off, and don't count as results. With 2% less and more volume (steps of 0.02 in ln V), and the shape and atoms relaxed, in the same magnetic order, the pressure changes by +0.29 and −0.24 GPa, which is a bulk modulus of 13.4 GPa. Each 1% of volume changes a by 0.08%, b by 0.09% and c by 0.80%, and the angles too. The r²SCAN+rVV10 gap changes by −25 meV when squeezed and by +25 meV when stretched, so dE/d ln V is 1.27 eV and dE/dP is −95.1 meV per GPa. The gap stays direct, so the least direct gap has nearly the same slope. The integral of the spin density's size, which is 0.71 μB per atom, changes by −0.30% when squeezed and by +0.28% when stretched, so d ln m/d ln V is 0.14.", "The remaining notes are on the crystal's structure and ground state.", "The crystal's relaxation began in space group C2/m with 5 atoms in the primitive cell, and didn't keep that symmetry.", "A non-collinear magnetic order, of which none was calculated, is likely to be lower."]}, "run_times": {"this_property": ["r²SCAN+rVV10 relaxation in a fixed cell, 11 runs (20 atoms, 108 k-points, spin-polarised): from 19 s (1 step) to 55 s (5 steps) on 16 vCPUs (AMD EPYC), summing to 7.5 min.", "r²SCAN+rVV10 single point with band energies, 3 runs (20 atoms, 108 k-points, bands at 62 k-points, spin-polarised): 25 to 29 s each on 16 vCPUs (AMD EPYC), summing to 79 s.", "Together these used 2.4 vCPU-hours."]}}